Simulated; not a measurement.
{"formula": "Sc5In", "space_group": "Cmmm", "property": "electric field gradients and quadrupole couplings", "method": {"name": "r²SCAN", "program": "dft", "known_error": "In our tests on 74 crystals, none a known magnet or with a U, 83 quadrupole couplings lay typically 10% from the measured ones, but small ones can be far off, and in four salts with nearly degenerate d orbitals Fe's Mössbauer splittings were mostly 1.6 to 3 times too large."}, "notes": ["The gradients are for atoms at rest. Vzz is the tensor's principal value of largest size. A coupling is the size of eQVzz/h, for the isotope's tabulated quadrupole moment Q (Stone, IAEA, INDC(NDS)-0833, 2021). A site's number counts its element's sites in the structure's order.", "Spin–orbit coupling is left out, which can move the gradients at and beside In. In our tests it moved some heavy elements' by next to nothing, and Bi's in Bi₂Se₃ by over half.", "The gradients are those of the magnetic state, whose order, uneven filling of the orbitals or slight distortion can give a site a gradient or an asymmetry that the structure's symmetry forbids. Where it makes a site's atoms differ, the largest is given. An NQR line leaves out the hyperfine field of that order, which would split it."], "caution": "Some of these results are doubtful; see the notes after them.", "structure": {"cell": {"a": 4.555, "b": 14.014, "c": 4.485}, "sites": [["Sc", "2a", 0, 0, 0], ["Sc", "4i", 0, 0.3324, 0], ["Sc", "4j", 0, 0.161, 0.5], ["In", "2c", 0.5, 0, 0.5]], "relaxed_in": "r²SCAN", "starting_structure": "a calculated one from the Alexandria database"}, "values": {"sites": {"Sc1": {"Vzz_1e21_V_per_m2": -0.97, "asymmetry": 0.72, "isotope": "45Sc", "quadrupole_coupling_size_MHz": 5.14, "highest_NQR_line_MHz": 1.04}, "Sc2": {"Vzz_1e21_V_per_m2": 0.71, "asymmetry": 0.64, "isotope": "45Sc", "quadrupole_coupling_size_MHz": 3.79, "highest_NQR_line_MHz": 0.778}, "Sc3": {"Vzz_1e21_V_per_m2": -0.63, "asymmetry": 0.33, "isotope": "45Sc", "quadrupole_coupling_size_MHz": 3.37, "highest_NQR_line_MHz": 0.714}, "In": {"Vzz_1e21_V_per_m2": 3.71, "asymmetry": 0.52, "Vzz_axis": "along b", "isotope": "115In", "quadrupole_coupling_size_MHz": 69.3, "highest_NQR_line_MHz": 11.3}}}, "ground_state": {"method": "r²SCAN", "program": "dft", "energy_above_hull_meV_per_atom": 43, "magnetic_order": "antiferromagnetic"}, "notes_on_the_results": {"notes": ["By Löwdin's projections, In's p orbital along the axis of Vzz holds 1.01 electrons, and the two across it 1.04 each on average. These counts move charge from anions to cations, so they compare only between sites with like neighbours, and to about 0.03 electron. In our tests an imbalance of under 0.2 electron followed the gradient poorly.", "At Sc1, Sc2 and Sc3, a coarser mesh of k-points may change the gradient by up to a quarter, or by 0.04 × 10²¹ V/m² where it is small.", "The remaining notes are on the crystal's structure and ground state.", "DFT often gives a metal weak moments that the real one lacks, so this one's may not be real.", "In its magnetic order, a distortion shifts atoms by up to 0.03 Å, which is averaged out in the structure that is given."]}, "run_times": {"this_property": ["r²SCAN single point with electric field gradients, 2 runs (12 atoms, spin-polarised): 45 s (324 k-points) and 1.9 min (750 k-points) on 16 vCPUs (AMD EPYC).", "r²SCAN single point (12 atoms, 324 k-points, spin-polarised): 60 s on 16 vCPUs (AMD EPYC).", "Together these used 59 vCPU-minutes."]}}